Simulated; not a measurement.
{"formula": "Sr3SiO5", "space_group": "P4/ncc", "property": "vacancy", "of": {"defect": "O vacancy", "site": ["O", "16g", 0.0911, 0.6519, 0.4079], "charge": 0}, "method": {"name": "r²SCAN supercell, relaxed in a fixed cell", "program": "dft", "known_error": "In 25 pure metals the vacancy's energy was 0.3 eV from the measured one on average and up to 1.1 eV off, and O's in twelve oxides 0.8 eV and up to 1.9; no alloy or metallic compound was checked, and of magnetic compounds only two oxides, whose O vacancies were 0.3 and 0.9 eV too high."}, "notes": ["It is in a supercell of 72 atoms that repeats every 9.8 Å.", "In the compound the chemical potential of O is at most its element's, and wherever it is lower, the vacancy costs less by as much.", "Only the neutral defect was calculated, though in a crystal with a gap a charged one may cost less.", "An element's sites are numbered in the order in which the structure lists them.", "The remaining notes are on the crystal's structure and ground state.", "The gap in r²SCAN is typically 20 to 30% too narrow, by our tests."], "caution": "The crystal's structure or ground state is in some doubt; see the notes after the results.", "values": {"formation_energy_with_its_atom_put_in_its_element_eV": 6.24, "the_same_with_no_atom_moved_eV": 6.45, "element_as": "O₂ molecules", "change_of_net_moment_muB": 0.0}, "structure": {"origin_choice": 2, "cell": {"a": 6.954, "c": 10.789}, "sites": [["Sr", "4c", 0.25, 0.25, 0.0088], ["Sr", "8f", 0.0615, 0.9385, 0.25], ["Si", "4b", 0.75, 0.25, 0], ["O", "4c", 0.25, 0.25, 0.2797], ["O", "16g", 0.0911, 0.6519, 0.4079]], "relaxed_in": "r²SCAN", "starting_structure": "a measured one from the Crystallography Open Database"}, "ground_state": {"method": "r²SCAN", "program": "dft", "energy_above_hull_meV_per_atom": 6, "magnetic_order": "none"}, "notes_on_the_results": {"notes": ["Of the sites that DFT relaxed, the cheapest is O2.", "Relaxing moves the nearest atom, Si, by 0.17 Å inwards.", "The crystal's gap in r²SCAN is 4.65 eV, and the vacancy leaves 2.0 electrons in it, about 1.2 eV above the valence band.", "A learned potential (PET-OMat) gave DFT its first guesses, and found no other low minimum by pushing the atoms around this vacancy. Also relaxed: O1, 0.66 eV higher (its largest move is Sr's 0.13 Å and its highest filled level lies about 3.5 eV above the valence band).", "The remaining notes are on the crystal's structure and ground state.", "Learned potentials relaxed some other structures of this formula and put them higher, and DFT didn't calculate them, so one may still be lower."]}, "run_times": {"this_property": ["The learned potential PET-OMat, relaxations of a supercell with a vacancy (71 atoms, 2 defect positions): 58 s on 16 vCPUs (Intel Xeon).", "r²SCAN relaxation in a fixed cell, 3 runs (8 k-points): from 26 s (72 atoms, 4 steps) to 29 s (71 atoms, 6 steps) on 16 vCPUs (AMD EPYC), summing to 83 s.", "r²SCAN single point, 6 runs (71 atoms): from 25 s (8 k-points) to 58 s (3×3×3 k-mesh) on 16 vCPUs (AMD EPYC), summing to 3.9 min.", "r²SCAN single point, 3 runs: from 18 s (36 atoms, 16 k-points) to 45 s (71 atoms, 8 k-points) on 4 vCPUs (AMD EPYC), summing to 90 s.", "Together these used 1.8 vCPU-hours.", "Its runs, timed or not, include those on the perfect crystal, but not any shared ones behind its element's energy."]}}